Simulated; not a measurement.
{"material": "amorphous SiO₂/largely crystalline HfO₂ with an oxide layer of 50% Nd and 50% U, at 3.6×10¹⁴ cations/cm²", "family": "thinner and thicker dipole layers between amorphous silica and largely crystalline hafnia", "design": {"dopant": "U", "codopant": "Nd", "share": 50, "cations": 4}, "added_cations_1e14_per_cm2": {"Nd": 1.81, "U": 1.81}, "method": "Learned potentials made this structure. NEP89 quenched the two films, and PET-MAD relaxed them, and then, with every mass set to 25 u, melted the middle of the stack at 5000 K, held it at 3200 K for 4.5 ps, cooled it to 1400 K in 9 ps and then to 100 K, and relaxed it. r²SCAN in our DFT code at 500 eV (PAW, Γ point, dipole correction) then relaxed it for up to 12 steps, towards 0.12 eV/Å. Atoms tagged 0 stayed where the potentials put them, and those tagged 2 moved as one body. The undoped stacks' and crystalline oxides' values were calculated beforehand in our DFT code, with the same PAW files. A threshold shift is the vacuum step of a blank, which is the same stack with a layer of HfO₂, less this stack's. The learned potential is poor for open 4f shells, so it melted La in place of Nd, and only the DFT relaxation tells the two apart. There Nd is trivalent, with its 4f electrons held in the core, so their levels are left out of the gap. The blank's layer has as many cations as this one. What HSE06 adds to the blank is taken from a blank with eight. No cell was tested for whether bonds still join the silica to the hafnia.", "check_against_measurements": "At this dose the method failed its check. With La, Al and Y, mean shifts from the blank were 0.165 V off, where predicting no shift gives 0.166, though the three came out in the measured order. From the stack with no layer, which wasn't the check's zero, they were 0.05 V off. The measured values were interpolated or scaled from other doses, and the other elements and quantities are unchecked at this one. No measured shift was compared for Nd. No measured shift was compared for U.", "limits": "There is no silicon channel, gate metal or fixed charge, and the layer was put at the interface by hand. The potentials have no explicit long-range electrostatics. PET-MAD's energies favour large dipoles more than r²SCAN's do, so it probably exaggerates differences between layers. The slab's free faces can set its gap. The melt's height is fixed by an assumed volume for each oxide, which the added thickness mostly repeats.", "note": "This is one small glass. Its step scatters from glass to glass by 0.6 to 1.2 V, depending on the layer, so only the mean of many is a prediction. A state's shares are as our DFT code divides it among the atoms, and another division would give other shares.", "caution": "Some of these results are doubtful; see the notes after them.", "zero_of_the_shifts": "The blank only adds HfO₂ to HfO₂, which should shift nothing, yet its vacuum step lies 0.21 ± 0.05 V from that of the stack with no layer, for an unknown cause. So the zero of these shifts is unsure by about that much, and those from the blank were mostly more negative than the measured ones.", "threshold_shift_of_all_cells_V": {"mean": -0.228, "standard_error": 0.063, "cells": 125, "mean_from_the_stack_with_no_layer": -0.016}, "r2SCAN": {"vacuum_step_hafnia_less_silica_eV": -0.901, "slab_gap_eV": 1.997, "highest_filled_state_shares": {"Si": 0.01, "O": 0.84, "Hf": 0.02, "U": 0.13, "Nd": 0.0}, "lowest_empty_state_shares": {"Si": 0.0, "O": 0.12, "Hf": 0.0, "U": 0.88, "Nd": 0.0}, "threshold_shift_V": -0.42, "largest_force_left_eV_per_angstrom": 0.095, "dopants": {"Nd": {"effective_coordination_number": 5.96, "oxygen_bond_angstrom": 2.408, "share_of_its_oxygens_on_Si": 0.46, "share_of_its_oxygens_on_Hf": 0.54}, "U": {"effective_coordination_number": 5.12, "oxygen_bond_angstrom": 2.072, "share_of_its_oxygens_on_Si": 0.36, "share_of_its_oxygens_on_Hf": 0.64}}, "Si_O_Si_bridges": 41, "oxygens_on_one_Si": 15, "O_O_bonds": 0}, "structure_from_the_learned_potentials": {"cell_angstrom": [10.5, 10.5, 28.0], "elements": "Si Si O O O O Si Si O Si Si Si O O Si O O O O O Si Si Si O Si Si O O Si Si O Si O O O O O Si Si O O O O O O O O O O O Si O Si O O O Si O O O Si O O O O O O O O Si Si O O O O O Hf Hf Hf O O O Hf O O O O O Hf O Hf O Hf O O O O Hf O O Hf O Hf Hf Hf O O Hf Hf O Hf O O O O O Hf O O O O O Hf Hf Hf O Hf O Hf O O O O O O Hf O O O O O Hf O Hf O U O O O O O O O Nd U Nd O", "tags": "1110111010001000001010101001111100010000111001100100101001011110011001011121111112121222212121211222122211121122221211122121211222111122222211211111111111111", "positions_angstrom": [[3.511, 9.443, 12.928], [8.12, 1.056, 9.231], [1.75, 5.59, 9.507], [2.651, 1.291, 7.269], [4.053, 8.034, 13.483], [8.634, 0.095, 12.816], [5.393, 0.845, 18.788], [8.625, 1.405, 6.16], [9.375, 8.562, 13.942], [2.862, 2.906, 7.2], [1.826, 6.92, 8.552], [10.411, 3.842, 6.11], [6.876, 8.507, 12.538], [6.499, 3.457, 7.433], [7.624, 4.631, 7.477], [4.256, 3.054, 6.278], [7.015, 5.874, 6.653], [8.949, 10.359, 5.737], [7.032, 9.315, 14.88], [7.37, 8.236, 5.611], [9.557, 0.957, 11.747], [3.783, 0.12, 7.307], [2.541, 4.276, 10.028], [3.461, 9.398, 6.276], [7.966, 9.225, 13.516], [7.291, 8.768, 8.818], [8.755, 1.414, 7.803], [10.316, 2.703, 15.776], [8.853, 3.826, 13.002], [7.41, 3.985, 10.321], [9.335, 2.446, 12.264], [6.204, 7.824, 11.219], [2.096, 7.242, 5.406], [6.136, 8.044, 7.928], [7.091, 1.838, 5.674], [7.961, 3.37, 14.299], [9.135, 4.276, 7.023], [0.604, 6.722, 5.894], [6.324, 7.329, 6.464], [3.176, 3.6, 8.658], [3.3, 1.839, 12.382], [0.691, 0.802, 11.884], [7.654, 2.423, 9.924], [7.843, 4.937, 9.041], [9.776, 2.42, 5.528], [7.447, 7.952, 10.176], [2.043, 8.169, 9.576], [1.421, 3.504, 6.693], [3.222, 7.095, 7.729], [8.138, 4.509, 11.68], [3.409, 7.758, 6.251], [8.639, 8.682, 7.858], [5.077, 4.906, 11.725], [4.869, 7.239, 5.742], [4.887, 8.44, 10.479], [10.0, 7.893, 5.629], [8.78, 8.806, 6.21], [2.91, 9.581, 11.438], [7.026, 10.352, 9.066], [5.839, 3.945, 10.666], [1.749, 2.108, 12.072], [5.488, 2.443, 15.123], [1.61, 3.156, 10.815], [5.224, 0.85, 7.082], [3.758, 9.966, 8.768], [8.959, 4.801, 16.604], [5.797, 6.336, 11.526], [0.204, 5.249, 5.273], [0.657, 6.54, 7.511], [3.411, 8.999, 10.015], [5.748, 2.313, 6.561], [9.241, 0.489, 10.251], [3.831, 0.778, 18.323], [3.778, 6.016, 18.773], [7.858, 2.59, 22.722], [5.755, 2.479, 19.135], [7.552, 9.801, 16.935], [5.014, 4.334, 18.518], [4.88, 7.766, 18.67], [6.457, 4.24, 16.963], [0.77, 0.208, 16.88], [2.608, 6.095, 22.715], [10.165, 7.868, 18.482], [10.3, 2.593, 22.664], [6.396, 0.85, 17.43], [7.86, 6.089, 22.716], [2.601, 9.594, 22.719], [10.254, 7.846, 20.708], [9.004, 7.842, 22.294], [4.092, 6.506, 15.935], [6.418, 9.59, 21.194], [10.01, 4.791, 13.564], [9.005, 0.839, 22.296], [4.228, 9.806, 15.807], [7.531, 4.337, 20.905], [1.012, 6.241, 19.058], [8.903, 9.781, 18.447], [3.752, 0.842, 22.294], [5.004, 0.84, 20.71], [7.533, 0.838, 20.908], [2.746, 10.183, 17.175], [5.004, 7.84, 20.707], [3.752, 7.843, 22.291], [3.754, 4.342, 22.296], [10.282, 0.859, 18.562], [3.29, 3.716, 14.517], [2.578, 1.554, 15.798], [1.168, 6.095, 21.188], [8.113, 2.815, 16.234], [0.835, 7.562, 16.849], [6.418, 6.089, 21.193], [7.532, 7.842, 20.906], [5.004, 4.341, 20.711], [10.255, 0.842, 20.708], [0.957, 9.608, 19.092], [10.301, 6.094, 22.661], [2.348, 6.227, 17.27], [6.154, 8.089, 17.126], [0.824, 2.544, 19.122], [2.282, 7.846, 20.9], [2.283, 0.845, 20.903], [5.86, 9.708, 19.142], [6.417, 2.588, 21.194], [7.527, 6.179, 17.235], [1.165, 9.595, 21.189], [8.595, 0.776, 15.964], [5.094, 4.657, 15.278], [10.296, 9.595, 22.664], [1.169, 2.594, 21.191], [2.607, 2.594, 22.72], [8.976, 6.114, 18.76], [6.256, 6.064, 18.925], [8.975, 2.599, 18.144], [3.825, 4.159, 16.976], [5.043, 9.59, 22.662], [9.005, 4.339, 22.292], [5.049, 2.59, 22.668], [5.05, 6.094, 22.667], [7.853, 9.591, 22.727], [2.283, 4.344, 20.905], [6.547, 6.295, 15.263], [10.127, 4.323, 18.543], [10.255, 4.34, 20.706], [5.234, 7.97, 15.143], [1.206, 4.459, 17.33], [1.524, 3.623, 15.345], [3.564, 4.845, 11.146], [5.248, 4.616, 13.281], [8.718, 7.796, 16.816], [3.19, 8.332, 17.836], [1.655, 5.664, 15.236], [1.173, 2.517, 13.555], [2.433, 10.208, 13.901], [10.004, 6.611, 14.969], [4.062, 1.303, 14.395], [0.164, 0.45, 14.684], [4.86, 10.425, 13.134]]}, "structure_after_r2SCAN": {"cell_angstrom": [10.5, 10.5, 28.0], "elements": "Si Si O O O O Si Si O Si Si Si O O Si O O O O O Si Si Si O Si Si O O Si Si O Si O O O O O Si Si O O O O O O O O O O O Si O Si O O O Si O O O Si O O O O O O O O Si Si O O O O O Hf Hf Hf O O O Hf O O O O O Hf O Hf O Hf O O O O Hf O O Hf O Hf Hf Hf O O Hf Hf O Hf O O O O O Hf O O O O O Hf Hf Hf O Hf O Hf O O O O O O Hf O O O O O Hf O Hf O U O O O O O O O Nd U Nd O", "tags": "1110111010001000001010101001111100010000111001100100101001011110011001011121111112121222212121211222122211121122221211122121211222111122222211211111111111111", "positions_angstrom": [[3.37, 9.562, 12.888], [8.103, 1.059, 9.216], [1.736, 5.598, 9.499], [2.651, 1.291, 7.269], [3.905, 8.137, 13.391], [8.566, 0.125, 12.734], [5.398, 1.135, 18.55], [8.625, 1.405, 6.16], [9.268, 8.52, 13.76], [2.862, 2.906, 7.2], [1.826, 6.92, 8.552], [10.411, 3.842, 6.11], [6.704, 8.53, 12.577], [6.499, 3.457, 7.433], [7.624, 4.631, 7.477], [4.256, 3.054, 6.278], [7.015, 5.874, 6.653], [8.949, 10.359, 5.737], [7.013, 9.509, 14.808], [7.37, 8.236, 5.611], [9.531, 0.962, 11.684], [3.783, 0.12, 7.307], [2.51, 4.276, 9.999], [3.461, 9.398, 6.276], [7.894, 9.275, 13.441], [7.291, 8.768, 8.818], [8.755, 1.414, 7.803], [10.312, 2.822, 15.645], [8.836, 3.824, 12.993], [7.411, 3.983, 10.308], [9.339, 2.435, 12.272], [6.129, 7.843, 11.2], [2.096, 7.242, 5.406], [6.136, 8.044, 7.928], [7.091, 1.838, 5.674], [7.9, 3.37, 14.24], [9.135, 4.276, 7.023], [0.604, 6.722, 5.894], [6.324, 7.329, 6.464], [3.176, 3.6, 8.658], [3.254, 1.856, 12.272], [0.657, 0.797, 11.811], [7.656, 2.418, 9.929], [7.843, 4.937, 9.041], [9.776, 2.42, 5.528], [7.416, 8.008, 10.213], [2.01, 8.178, 9.566], [1.421, 3.504, 6.693], [3.222, 7.095, 7.729], [8.145, 4.505, 11.667], [3.409, 7.758, 6.251], [8.639, 8.682, 7.858], [5.059, 4.908, 11.647], [4.869, 7.239, 5.742], [4.813, 8.443, 10.475], [10.0, 7.893, 5.629], [8.78, 8.806, 6.21], [2.841, 9.695, 11.375], [7.026, 10.352, 9.066], [5.835, 3.938, 10.614], [1.71, 2.099, 11.961], [5.413, 2.615, 15.085], [1.536, 3.165, 10.734], [5.224, 0.85, 7.082], [3.758, 9.966, 8.768], [8.831, 4.975, 16.441], [5.775, 6.334, 11.432], [0.204, 5.249, 5.273], [0.657, 6.54, 7.511], [3.36, 9.026, 10.006], [5.748, 2.313, 6.561], [9.248, 0.481, 10.194], [3.84, 0.986, 18.122], [3.715, 6.266, 18.601], [7.86, 2.859, 22.483], [5.725, 2.755, 18.916], [7.474, 9.966, 16.901], [4.91, 4.581, 18.331], [4.806, 7.973, 18.458], [6.318, 4.471, 16.797], [0.695, 0.407, 16.667], [2.61, 6.364, 22.476], [10.126, 8.088, 18.274], [10.302, 2.862, 22.426], [6.449, 1.239, 17.196], [7.862, 6.358, 22.478], [2.604, 9.863, 22.48], [10.256, 8.115, 20.469], [9.007, 8.111, 22.055], [4.072, 6.734, 15.778], [6.42, 9.859, 20.955], [10.019, 4.762, 13.594], [9.008, 1.108, 22.058], [4.189, 10.055, 15.687], [7.533, 4.606, 20.666], [0.994, 6.5, 18.832], [8.909, 9.965, 18.327], [3.754, 1.11, 22.056], [5.006, 1.109, 20.471], [7.535, 1.107, 20.669], [2.629, 10.388, 17.086], [5.007, 8.108, 20.469], [3.754, 8.112, 22.052], [3.756, 4.611, 22.057], [10.218, 1.13, 18.316], [3.209, 3.861, 14.339], [2.552, 1.759, 15.709], [1.17, 6.364, 20.949], [7.856, 2.845, 16.184], [0.766, 7.76, 16.61], [6.42, 6.358, 20.954], [7.534, 8.11, 20.667], [5.006, 4.61, 20.472], [10.258, 1.11, 20.47], [1.042, 9.901, 18.833], [10.303, 6.363, 22.423], [2.313, 6.452, 17.064], [6.091, 8.281, 16.943], [0.788, 2.804, 18.85], [2.284, 8.115, 20.661], [2.285, 1.114, 20.664], [5.978, 10.02, 18.824], [6.419, 2.856, 20.956], [7.455, 6.378, 17.05], [1.168, 9.864, 20.95], [8.581, 0.904, 15.912], [4.98, 4.856, 15.141], [10.298, 9.864, 22.425], [1.171, 2.863, 20.952], [2.609, 2.863, 22.481], [8.933, 6.353, 18.566], [6.195, 6.297, 18.72], [8.871, 2.811, 18.001], [3.663, 4.427, 16.823], [5.045, 9.859, 22.423], [9.007, 4.608, 22.053], [5.051, 2.859, 22.429], [5.053, 6.363, 22.429], [7.856, 9.86, 22.488], [2.285, 4.612, 20.666], [6.494, 6.498, 15.069], [10.041, 4.547, 18.313], [10.257, 4.609, 20.467], [5.234, 8.183, 14.933], [1.037, 4.784, 17.034], [1.375, 3.885, 15.077], [3.535, 4.822, 11.118], [5.266, 4.637, 13.193], [8.653, 8.014, 16.649], [3.128, 8.527, 17.629], [1.653, 5.889, 14.939], [1.143, 2.542, 13.436], [2.286, 10.301, 13.868], [9.937, 6.739, 14.914], [3.986, 1.447, 14.361], [0.054, 0.674, 14.545], [4.755, 10.512, 13.126]]}, "notes_on_the_results": {"known_limit": "Where our DFT code holds a lanthanide's 4f shell in the core, it uses pslibrary's PAW files with an added f projector. That projector was set by agreement with VASP, so a repeat in VASP isn't wholly independent. "}, "run_times": ["melt and quench of 2 cells with the learned potential PET-MAD, 64 runs (157 atoms): 1,991 to 5,179 s each on 4 vCPUs (AMD EPYC, Intel Xeon).", "r²SCAN relaxation in our DFT code, 126 runs (157 atoms): 367 to 2,082 s each on 16 vCPUs (AMD EPYC, Intel Xeon).", "HSE06 single point in our DFT code, 4 runs (157 atoms): 545 to 947 s each on 16 vCPUs (AMD EPYC)."]}